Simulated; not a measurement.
{"material": "amorphous Hf₈₃Si₁₀La₇ oxide", "family": "amorphous high-κ oxides", "design": {"base": "Hf", "second": "La", "second_percent": 7, "third": "Si", "third_percent": 10, "fourth": null, "fourth_percent": 0, "nitrogen": 0}, "nominal_atomic_percent": {"Hf": 27.99, "La": 2.36, "O": 66.27, "Si": 3.37}, "method": "One cell of this glass, which learned potentials quenched from the melt and DFT then relaxed. One cell's values scatter about the glass's. Springs kept the hot anions from pairing. So fast a quench leaves more disorder than a real glass has, and the composition may really crystallise or unmix. VASP then calculated the cells in r²SCAN+rVV10 at one k-point, without spin. A cell counts as relaxed if no force is over 0.15 eV/Å. A learned potential proposes how the ions follow a strain or a field, and directions in which it slides are pinned. That can leave one cell's modulus a fifth too high. The moduli are Voigt's averages, an upper bound. Neighbours are counted within 1.32 times the cation's usual distance to its three nearest anions, and their means are over the cations. The mean bond length averages each kind of bond's median. The formation energy is from the elements' crystals and molecules, whose runs had their own cutoff and k-meshes, with no correction. The electrons' responses are plain r²SCAN's. The spectrum is of independent electrons on a finer mesh, with the empty bands raised by HSE06's shift. Tauc's line is fitted where α is 30,000 to 200,000 per cm, and no gap is given where it ends well below the cells' lowest transitions. The index is at 633 nm, from ε∞ in a finite field, with that spectrum's dispersion.", "check_against_measurements": {"summary": "Against measurements on dense films and bulk glasses of oxides and oxynitrides, this method's mean error, and its root-mean-square error in a change, were: density 1% low and 5% (45 cases); Young's modulus 18% low and 21% (29 cases); index 1% high and 3% (34 cases); dielectric constant κ 3% low and 37% (76 cases); Tauc gap 13% low and 23% (31 cases, and 1 with no value). Over amorphous materials of all sorts, they were 1% high and 2% for 50 bond lengths, and 1% high and 13% for 53 coordination numbers. No formation energy or thermal conductivity was compared.", "properties": {"density": {"bar": "met", "least_change_taken_as_resolved": "12%"}, "Young's modulus": {"bar": "missed, with an error in a change of 21% (23% among films), against a bar of 11% and 64% for predicting no change", "least_change_taken_as_resolved": "26%"}, "refractive index": {"bar": "missed, with an error in a change of 4.1% among films, against a bar of 3.5% and 19% for predicting no change", "least_change_taken_as_resolved": "7%"}, "dielectric constant κ": {"bar": "missed, with an error in a change of 37% (45% among films), against a bar of 15% and 90% for predicting no change", "least_change_taken_as_resolved": "57%"}, "Tauc gap": {"bar": "missed, with an error in a change of 23%, against a bar of 9% and 39% for predicting no change", "least_change_taken_as_resolved": "26%"}, "mean bond length": {"bar": "missed, with an error in a change of 2.7% among films, against a bar of 2% and 22% for predicting no change", "least_change_taken_as_resolved": "4%"}, "mean coordination number": {"bar": "missed, with an error in a change of 13% (15% among films), against a bar of 10% and 69% for predicting no change", "least_change_taken_as_resolved": "17%"}}}, "atoms_in_the_cell": {"Hf": 28, "La": 2, "O": 67, "Si": 4}, "density_g_per_cm3": 8.297, "youngs_modulus_gpa": 129.65, "mean_coordination": 6.176, "mean_bond_length_angstrom": 2.108, "formation_energy_ev_per_atom": -3.634, "static_dielectric_constant": 15.994, "refractive_index": 2.006, "tauc_gap_ev": 5.694, "bulk_modulus_gpa": 106.688, "shear_modulus_gpa": 49.963, "electronic_dielectric_constant": 3.918, "hse06_gap_between_levels_at_gamma_ev": 5.574, "failures": [], "structure_from_the_learned_potential": {"cubic_cell_side_angstrom": 10.93, "positions_angstrom": {"Hf": [[0.483, 8.821, 9.914], [2.922, 4.04, 1.71], [1.308, 1.639, 3.783], [10.577, 4.55, 2.064], [5.348, 5.916, 9.276], [3.485, 0.33, 9.605], [7.521, 5.753, 3.347], [9.984, 3.531, 9.196], [6.713, 10.329, 2.203], [5.258, 2.379, 3.332], [0.846, 0.422, 7.496], [5.908, 4.342, 5.945], [2.173, 6.11, 10.156], [5.649, 10.248, 5.626], [0.729, 1.677, 0.398], [1.678, 7.202, 2.351], [4.823, 7.316, 1.527], [3.354, 10.495, 2.096], [10.286, 10.26, 2.327], [6.211, 9.57, 9.945], [8.338, 6.511, 10.726], [3.081, 8.597, 7.746], [3.671, 1.989, 6.236], [10.609, 7.293, 4.775], [8.746, 9.904, 6.888], [0.658, 4.321, 6.215], [2.875, 3.531, 8.847], [9.128, 0.214, 9.969]], "La": [[6.516, 1.836, 8.27], [8.975, 2.136, 5.147]], "O": [[5.41, 0.608, 9.996], [8.498, 9.748, 2.781], [1.087, 3.03, 2.084], [9.403, 1.217, 1.127], [6.841, 8.582, 6.556], [2.541, 2.054, 10.577], [2.842, 10.347, 0.256], [8.964, 6.175, 4.507], [3.851, 9.045, 5.78], [1.812, 7.884, 4.475], [6.306, 5.557, 0.387], [5.762, 9.635, 3.773], [7.625, 10.403, 8.647], [9.696, 8.756, 5.677], [10.462, 0.675, 3.807], [4.357, 9.399, 9.023], [4.77, 3.244, 7.465], [6.104, 6.32, 5.198], [2.605, 1.56, 8.123], [4.415, 3.486, 4.936], [4.737, 0.456, 7.192], [9.799, 7.716, 10.289], [0.279, 3.287, 4.554], [6.518, 7.171, 2.494], [3.234, 4.412, 10.751], [3.364, 8.468, 2.354], [1.671, 7.504, 8.703], [1.582, 9.607, 6.438], [1.532, 7.786, 0.372], [4.909, 1.043, 4.799], [0.083, 8.464, 2.76], [7.432, 3.089, 0.756], [9.977, 0.591, 6.618], [5.475, 9.193, 0.927], [0.505, 5.84, 3.373], [7.453, 0.212, 5.934], [5.67, 3.791, 9.761], [1.072, 4.471, 9.096], [10.497, 3.428, 0.237], [7.314, 3.115, 6.427], [1.275, 5.443, 1.049], [3.476, 5.885, 2.357], [1.351, 0.498, 1.995], [9.128, 3.279, 2.797], [7.686, 10.342, 0.246], [6.77, 7.556, 9.78], [8.563, 2.038, 9.364], [4.997, 0.686, 2.075], [7.305, 1.439, 2.806], [10.178, 9.915, 8.542], [10.157, 3.394, 7.173], [8.766, 5.058, 9.557], [4.092, 6.954, 10.583], [8.875, 5.739, 1.651], [6.652, 4.003, 3.905], [3.53, 5.448, 8.598], [2.433, 10.503, 3.99], [3.204, 2.381, 3.029], [0.092, 1.447, 9.345], [6.542, 5.772, 7.543], [1.877, 10.086, 8.81], [0.365, 6.23, 6.253], [10.755, 10.36, 0.205], [2.398, 3.718, 6.801], [4.732, 7.35, 7.497], [1.752, 1.32, 5.774], [5.01, 3.548, 1.551]], "Si": [[2.392, 9.28, 5.04], [6.092, 3.923, 0.389], [6.116, 7.126, 6.634], [8.338, 2.257, 1.819]]}}, "structure_relaxed_by_dft": {"cubic_cell_side_angstrom": 10.894, "positions_angstrom": {"Hf": [[0.427, 8.776, 9.879], [2.912, 3.84, 1.448], [1.322, 1.594, 3.773], [10.561, 4.458, 2.081], [5.224, 5.856, 9.252], [3.554, 0.329, 9.423], [7.473, 5.837, 3.325], [9.953, 3.542, 9.204], [6.683, 10.214, 2.247], [5.224, 2.37, 3.315], [0.836, 0.416, 7.485], [5.85, 4.375, 5.885], [2.148, 6.133, 10.106], [5.616, 10.228, 5.656], [0.758, 1.584, 0.412], [1.738, 7.078, 2.348], [4.831, 7.241, 1.429], [3.351, 10.401, 2.024], [10.268, 10.183, 2.351], [6.178, 9.528, 9.941], [8.253, 6.502, 10.779], [3.037, 8.513, 7.723], [3.643, 2.014, 6.232], [10.588, 7.298, 4.727], [8.712, 9.863, 6.898], [0.625, 4.339, 6.141], [2.835, 3.608, 8.779], [9.076, 0.202, 9.987]], "La": [[6.537, 1.844, 8.199], [8.955, 2.102, 5.126]], "O": [[5.424, 0.637, 9.974], [8.483, 9.713, 2.859], [1.065, 2.923, 2.083], [9.378, 1.168, 1.135], [6.867, 8.573, 6.601], [2.494, 2.418, 10.695], [2.725, 10.67, 0.197], [8.953, 6.154, 4.477], [3.861, 9.001, 5.801], [1.882, 7.812, 4.436], [6.187, 5.513, 0.468], [5.775, 9.538, 3.855], [7.594, 10.364, 8.67], [9.658, 8.729, 5.665], [10.443, 0.635, 3.838], [4.333, 9.376, 8.994], [4.731, 3.283, 7.452], [6.108, 6.373, 5.165], [2.556, 1.627, 8.163], [4.358, 3.476, 4.91], [4.637, 0.461, 7.258], [9.678, 7.745, 10.32], [0.273, 3.249, 4.515], [6.636, 7.303, 2.3], [3.525, 4.608, 10.543], [3.344, 8.392, 2.269], [1.572, 7.489, 8.681], [1.567, 9.539, 6.393], [1.456, 7.735, 0.4], [4.926, 1.062, 4.849], [0.11, 8.389, 2.791], [7.458, 3.081, 0.778], [9.946, 0.582, 6.609], [5.317, 9.241, 0.928], [0.524, 5.776, 3.367], [7.402, 0.251, 6.013], [5.845, 3.776, 9.665], [1.048, 4.505, 9.121], [10.457, 3.357, 0.254], [7.251, 3.143, 6.331], [1.326, 5.299, 0.998], [3.523, 5.798, 2.189], [1.319, 0.405, 2.047], [9.121, 3.202, 2.825], [7.653, 10.234, 0.308], [6.667, 7.503, 9.824], [8.554, 2.025, 9.349], [4.985, 0.618, 2.165], [7.269, 1.397, 2.82], [10.129, 9.877, 8.526], [10.127, 3.41, 7.162], [8.753, 5.074, 9.595], [4.037, 7.073, 10.463], [8.851, 5.666, 1.676], [6.561, 4.082, 3.807], [3.416, 5.55, 8.409], [2.531, 10.452, 3.971], [3.199, 2.35, 2.968], [0.124, 1.411, 9.331], [6.489, 5.743, 7.522], [1.887, 10.032, 8.759], [0.393, 6.259, 6.224], [10.724, 10.301, 0.228], [2.343, 3.71, 6.748], [4.75, 7.374, 7.501], [1.759, 1.291, 5.781], [4.986, 3.36, 1.433]], "Si": [[2.423, 9.223, 5.014], [6.106, 3.864, 0.363], [6.123, 7.125, 6.642], [8.315, 2.208, 1.841]]}}, "run_times": ["melt and quench on the learned potential PET-MAD-S 1.6 (with VASP's single points, to correct its pressure), 6 runs (98 to 101 atoms): 5,216 to 7,307 s each on 4 vCPUs (AMD EPYC, Intel Xeon).", "r²SCAN+rVV10 relaxation in VASP, 6 runs (98 to 101 atoms): 445 to 1,585 s each on 16 vCPUs (AMD EPYC, Intel Xeon).", "r²SCAN response to a field in VASP, 4 runs (98 to 101 atoms): 1,376 to 3,780 s each on 16 vCPUs (AMD EPYC, Intel Xeon).", "r²SCAN+rVV10 force constants in VASP, 4 runs (98 to 101 atoms): 694 to 1,561 s each on 16 vCPUs (AMD EPYC, Intel Xeon).", "r²SCAN+rVV10 elastic constants in VASP, 6 runs (98 to 101 atoms): 1,059 to 1,490 s each on 16 vCPUs (AMD EPYC).", "HSE06 levels in VASP, 4 runs (98 to 101 atoms): 190 to 412 s each on 16 vCPUs (AMD EPYC, Intel Xeon).", "r²SCAN optical spectrum in VASP, 4 runs (98 to 101 atoms): 658 to 1,047 s each on 16 vCPUs (AMD EPYC, Intel Xeon)."]}